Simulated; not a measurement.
{"series": "Crystals of M2(C10H17N2)2 (C10H17N2 is CC1(C)CC2CC(C)(C)[N-]C2=N1)", "what_changes": "the metal M, or the crystal's form", "about": "These values are gathered from the members' own records, and the series may have further members that aren't given here. A pair of members is compared in the methods that have both. The methods disagree on it if two put it in opposite orders, each by more than any stated margin, and it's otherwise too close to tell if one is within that margin. Signs are counted likewise. A percentage is null where the mean size is within the margin. Agreement between methods doesn't show that they're right.", "quantities": [{"quantity": "the static energy of sublimation, in kJ/mol", "methods_and_checks": ["Plane-wave PAW DFT in VASP 6.6.1, at 520 eV, without spin–orbit coupling. rev-vdW-DF2 relaxed the crystal, with its cell and in its starting symmetry unless a mode at Γ proved clearly unstable, and the free molecule. r²SCAN-D4, r²SCAN+rVV10 and, in all but the dearest crystals, PBE0-D4 are single points on those structures. The compound is taken to stay this crystal and to evaporate whole: melting, other crystal forms, the loss of a ligand and decomposition weren't calculated, so a value doesn't show that it can be sublimed. In a check against measurements, rev-vdW-DF2 met our marks for enthalpies and temperatures, but missed our mark for changes between like compounds. They're mostly halides, carbonyls, cyclopentadienyls and β-diketonates, with no amide or alkoxide. Some vibrations, single points and gases' shapes were redone after its first scores. On 69 measured crystals the enthalpy's mean error was 13% in rev-vdW-DF2, 13% in r²SCAN-D4, 19% in r²SCAN+rVV10 and 11% in PBE0-D4, with biases of +8%, +3%, +17% and +3%. Part of that is the measurements', as two of one compound differ by 13% on average, in the 39 that have several. In rev-vdW-DF2 the change between 92 like pairs was off by 14 kJ/mol (81% of its mean size), with the right sign in 40 of the 53 changes of 10 kJ/mol or more. On 29, the kelvins at which a measured pressure is reached were off by 8%, 12%, 8% and 12%, in that order of methods, and the pressures by a mean 1.0, 1.6, 1.0 and 1.7 powers of ten. For the 16 metal-organics, hypothetical packings included, log10 of the calculated pressure over the measured one averaged +1.2, +1.9, +0.1 and +2.4, and 9 M(acac)3's entropies of sublimation were 12 to 20% too high, which r²SCAN+rVV10's high enthalpies offset. Hypothetical packings were off by 24% in 25 enthalpies and 15% in 6 temperatures, in rev-vdW-DF2. The worst temperature, ZrBr4's, was off by -44%."], "members": [{"member": "Cu2(C10H17N2)2 in Pbca, COD 4087280", "rev-vdW-DF2": 151.6, "r²SCAN-D4": 143.4, "r²SCAN+rVV10": 161.5, "PBE0-D4": 137.5}, {"member": "Au2(C10H17N2)2 in Pbca, COD 7049909", "rev-vdW-DF2": 160.4, "r²SCAN-D4": 149.3, "r²SCAN+rVV10": 169.2, "PBE0-D4": 146.0}], "agreement": {"margin": 2.0, "all methods": {"on_each_member's_sign": {"agree": 2, "disagree": 0}, "on_each_pair's_order": {"agree": 1, "disagree": 0}}, "r²SCAN-D4 against rev-vdW-DF2": {"on_each_member's_sign": {"agree": 2, "disagree": 0}, "on_each_pair's_order": {"agree": 1, "disagree": 0}, "mean_difference": -9.65, "mean_absolute_difference_as_percent_of_the_mean_size": 6.2, "mean_absolute_difference_in_changes_between_members_as_percent_of_their_mean_size": 33.0}, "r²SCAN+rVV10 against rev-vdW-DF2": {"on_each_member's_sign": {"agree": 2, "disagree": 0}, "on_each_pair's_order": {"agree": 1, "disagree": 0}, "mean_difference": 9.35, "mean_absolute_difference_as_percent_of_the_mean_size": 6.0, "mean_absolute_difference_in_changes_between_members_as_percent_of_their_mean_size": 12.5}, "PBE0-D4 against rev-vdW-DF2": {"on_each_member's_sign": {"agree": 2, "disagree": 0}, "on_each_pair's_order": {"agree": 1, "disagree": 0}, "mean_difference": -14.2, "mean_absolute_difference_as_percent_of_the_mean_size": 9.1, "mean_absolute_difference_in_changes_between_members_as_percent_of_their_mean_size": 3.4}}}, {"quantity": "the temperature at which the crystal's vapour pressure is 133 Pa, in K", "methods_and_checks": ["Plane-wave PAW DFT in VASP 6.6.1, at 520 eV, without spin–orbit coupling. rev-vdW-DF2 relaxed the crystal, with its cell and in its starting symmetry unless a mode at Γ proved clearly unstable, and the free molecule. r²SCAN-D4, r²SCAN+rVV10 and, in all but the dearest crystals, PBE0-D4 are single points on those structures. The compound is taken to stay this crystal and to evaporate whole: melting, other crystal forms, the loss of a ligand and decomposition weren't calculated, so a value doesn't show that it can be sublimed. Every method shares rev-vdW-DF2's harmonic vibrations. The crystal has no thermal expansion or disorder, which overstates the entropy of sublimation and the pressure. The gas is ideal, with one conformer and any mirror image. Above its melting point the real pressure is the liquid's, which is lower. In a check against measurements, rev-vdW-DF2 met our marks for enthalpies and temperatures, but missed our mark for changes between like compounds. They're mostly halides, carbonyls, cyclopentadienyls and β-diketonates, with no amide or alkoxide. Some vibrations, single points and gases' shapes were redone after its first scores. On 69 measured crystals the enthalpy's mean error was 13% in rev-vdW-DF2, 13% in r²SCAN-D4, 19% in r²SCAN+rVV10 and 11% in PBE0-D4, with biases of +8%, +3%, +17% and +3%. Part of that is the measurements', as two of one compound differ by 13% on average, in the 39 that have several. In rev-vdW-DF2 the change between 92 like pairs was off by 14 kJ/mol (81% of its mean size), with the right sign in 40 of the 53 changes of 10 kJ/mol or more. On 29, the kelvins at which a measured pressure is reached were off by 8%, 12%, 8% and 12%, in that order of methods, and the pressures by a mean 1.0, 1.6, 1.0 and 1.7 powers of ten. For the 16 metal-organics, hypothetical packings included, log10 of the calculated pressure over the measured one averaged +1.2, +1.9, +0.1 and +2.4, and 9 M(acac)3's entropies of sublimation were 12 to 20% too high, which r²SCAN+rVV10's high enthalpies offset. Hypothetical packings were off by 24% in 25 enthalpies and 15% in 6 temperatures, in rev-vdW-DF2. The worst temperature, ZrBr4's, was off by -44%."], "members": [{"member": "Cu2(C10H17N2)2 in Pbca, COD 4087280", "rev-vdW-DF2": 524.0, "r²SCAN-D4": 494.0, "r²SCAN+rVV10": 559.0, "PBE0-D4": 473.0}, {"member": "Au2(C10H17N2)2 in Pbca, COD 7049909", "rev-vdW-DF2": 564.0, "r²SCAN-D4": 524.0, "r²SCAN+rVV10": 597.0, "PBE0-D4": 512.0}], "agreement": {"margin": 5.0, "all methods": {"on_each_member's_sign": {"agree": 2, "disagree": 0}, "on_each_pair's_order": {"agree": 1, "disagree": 0}}, "r²SCAN-D4 against rev-vdW-DF2": {"on_each_member's_sign": {"agree": 2, "disagree": 0}, "on_each_pair's_order": {"agree": 1, "disagree": 0}, "mean_difference": -35.0, "mean_absolute_difference_as_percent_of_the_mean_size": 6.4, "mean_absolute_difference_in_changes_between_members_as_percent_of_their_mean_size": 25.0}, "r²SCAN+rVV10 against rev-vdW-DF2": {"on_each_member's_sign": {"agree": 2, "disagree": 0}, "on_each_pair's_order": {"agree": 1, "disagree": 0}, "mean_difference": 34.0, "mean_absolute_difference_as_percent_of_the_mean_size": 6.2, "mean_absolute_difference_in_changes_between_members_as_percent_of_their_mean_size": 5.0}, "PBE0-D4 against rev-vdW-DF2": {"on_each_member's_sign": {"agree": 2, "disagree": 0}, "on_each_pair's_order": {"agree": 1, "disagree": 0}, "mean_difference": -51.5, "mean_absolute_difference_as_percent_of_the_mean_size": 9.5, "mean_absolute_difference_in_changes_between_members_as_percent_of_their_mean_size": 2.5}}}]}